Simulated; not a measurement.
{"formula": "Ba5SrO6", "space_group": "C2/m", "property": "point defect", "of": {"defect": "interstitial H"}, "method": {"name": "DD-RSH-CAM supercell at one k-point, with the atoms held where r²SCAN left them after a search in PBEsol, and corrected for its size", "program": "VASP 6.6.1, with our DFT code for the band gap and the permittivities, and pydefect 0.10.1 for the correction", "known_error": "Hydrogen's levels were 0.13 eV from measured ones on average in eight semiconductors, though in wide gaps it came out deep where a shallow state is also seen."}, "notes": ["Charges from +1 to −1 were calculated, in a supercell of 48 atoms whose images lie 10.3 Å apart. There, at one mean-value k-point, away from Γ, VASP relaxed twelve defect structures with PBEsol, and then, with r²SCAN, the best at each charge that the defect held. A relaxation stops, often at its first step in the second functional, once it is predicted to gain under 4 meV more in the first or 8 meV in the second, and that gain is counted. One that runs out of steps may have up to 50 meV left. The size correction (after Kumagai and Oba) uses a static permittivity of 47 to 50 by axis.", "Only its likeliest places were calculated, so a lower one may have been missed. Only the nearest neighbours are listed, so longer bonds may be left out.", "In our tests on nine oxides of Zn, Cd or main-group metals, DD-RSH-CAM's gap was always wider than the measured one, by 0.7 eV on average. So this gap may be too wide, and levels may lie nearer one edge or both than is given.", "The remaining notes are on the crystal's structure and ground state.", "The gap in r²SCAN is typically 20 to 30% too narrow, by our tests."], "structure": {"cell": {"a": 6.717, "b": 11.636, "c": 6.706, "beta": 109.49}, "sites": [["Ba", "2a", 0, 0, 0], ["Ba", "4g", 0, 0.3355, 0], ["Ba", "4h", 0, 0.1672, 0.5], ["Sr", "2d", 0, 0.5, 0.5], ["O", "4i", 0.2611, 0, 0.7452], ["O", "8j", 0.2415, 0.3398, 0.7439]], "relaxed_in": "r²SCAN", "starting_structure": "a calculated one from the Alexandria database"}, "values": {"host_band_gap_eV": 4.78, "stable_charges": [1, -1], "transition_levels": [{"charges": "+1/-1", "above_valence_band_eV": 3.83, "below_conduction_band_eV": 0.95}]}, "ground_state": {"method": "r²SCAN", "program": "our DFT code", "energy_above_hull_meV_per_atom": 13, "magnetic_order": "none"}, "notes_on_the_results": {"notes": ["VASP then ran DD-RSH-CAM on three of the defect's structures and on the perfect cell, with the atoms held. Those are the states that were stable in r²SCAN or might become so, and the hybrid hasn't tested any other charge. The valence-band top is the perfect cell's highest level, moved by r²SCAN's step from its k-point to the true top, and the gap of 4.8 eV is DD-RSH-CAM's by our DFT code. DD-RSH-CAM's share of exact exchange falls from 100% at short range to 26% at long range, which is the inverse of the crystal's electronic permittivity, and is half way between at 0.4 Å.", "As the Fermi level rises through the gap, the defect's charge goes from +1 to −1. (+1/−1) lies 3.83 eV above the valence-band top and 0.95 eV below the conduction-band bottom. It takes more than one electron at once (negative U), and there the charge 0 lies 0.95 eV higher by a hydrogen-like estimate.", "Counting from the valence-band top, the study from r²SCAN's energies, in HSE06's gap of 3.5 eV, has (+1/−1) at 2.75 eV. That puts (+1/−1) 0.73 eV below HSE06's conduction-band bottom.", "At a charge of +1, it has 1 O at 0.95 Å. At a charge of −1, it has 4 Ba at 2.33 to 2.37 Å and 4 O at 2.66 Å."]}, "run_times": {"this_property": ["Our DFT code, r²SCAN DFPT permittivity and Born charges with their ground state (12 atoms, 4×4×4 k-mesh, further k-points of its own for the field's response): 17 s on 16 vCPUs (AMD EPYC).", "Our DFT code, RPA@r²SCAN dielectric matrix at one q-point with its ground state (12 atoms, 3 k-points, 1,031 empty bands, 150 eV screening cutoff): 17 s on 16 vCPUs (AMD EPYC).", "Our DFT code, DD-RSH-CAM single point (12 atoms, 36 k-points): 59 s on 16 vCPUs (AMD EPYC).", "Our DFT code, DD-RSH-CAM's screened stand-in single point with band energies (12 atoms, 36 k-points, bands at 1 k-point): 68 s on 16 vCPUs (AMD EPYC).", "Our DFT code, r²SCAN single point (12 atoms, 36 k-points): 8 s on 4 vCPUs (Intel Xeon 6975P-C).", "Our DFT code, HSE06 single point with band energies (12 atoms, 36 k-points, bands at 1 k-point): 40 s on 16 vCPUs (AMD EPYC).", "Our DFT code, r²SCAN single point with band energies (12 atoms, 100 k-points, bands at 4 k-points): 15 s on 4 vCPUs (Intel Xeon Platinum 8124M).", "Our DFT code, r²SCAN DFPT Γ-point phonons, permittivity and Born charges with their ground state (12 atoms, 4×4×4 k-mesh, further k-points of its own for the field's response): 95 s on 4 vCPUs (Intel Xeon 6975P-C).", "pydefect, finite-size charge corrections, 17 runs: 2 to 3 s each on 4 vCPUs (AMD EPYC), summing to 35 s.", "Its runs, timed or not, include those on the perfect crystal, and the semilocal search for the defect's structures."]}}